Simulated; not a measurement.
{"formula": "Ga2SiTe", "space_group": "I-42d", "property": "effective masses", "method": {"name": "r²SCAN+rVV10 without spin–orbit coupling or phonons, as the bare bands' conductivity masses, averaged over each edge's carriers at 300 K", "program": "The DFT code and BoltzTraP2 26.3.1", "known_error": "In our tests against HSE06 with spin–orbit coupling, r²SCAN's mean masses were 8% off for the electrons of 12 semiconductors and 13% off for the holes of nine, which were mostly too light."}, "notes": ["A carrier's mass is the harmonic mean over directions.", "The distance to the next band is the least at one k-point, among the states within 0.1 eV of the edge.", "Spin–orbit coupling on its heavy atoms can change the masses markedly.", "Spin–orbit coupling splits a degenerate valence top, and can make the holes' density-of-states mass lighter.", "Coordinates of k are in the reciprocal axes of the conventional cell.", "The remaining notes are on the crystal's structure and ground state.", "Without spin–orbit coupling, a narrow gap in r²SCAN+rVV10 of a compound of Sb, Te, Hg or Tl can be too wide as well as too narrow.", "With spin–orbit coupling a gap in r²SCAN+rVV10 is usually too narrow, so it needn't be nearer the real one than the gap without."], "structure": {"cell": {"a": 5.884, "c": 11.782}, "sites": [["Ga", "8d", 0.2003, 0.25, 0.125], ["Si", "4a", 0, 0, 0], ["Te", "4b", 0, 0, 0.5]], "relaxed_in": "r²SCAN+rVV10", "starting_structure": "a calculated one from the Alexandria database"}, "values": {"electron_mass_mₑ": 0.37, "electron_masses_by_direction_mₑ": {"in the ab plane": 0.29, "along c": 0.84}, "electron_density_of_states_mass_mₑ": 0.9, "effective_density_of_conduction_states_at_300_K_per_cm3": 2.1e+19, "conduction_bottom_at": "near k = (0, 0, 0.9)", "distance_to_the_next_conduction_band_eV": 0.0, "hole_mass_mₑ": 0.32, "hole_masses_by_direction_mₑ": {"in the ab plane": 0.3, "along c": 0.38}, "hole_density_of_states_mass_mₑ": 0.83, "effective_density_of_valence_states_at_300_K_per_cm3": 1.9e+19, "valence_top_at": "Γ", "distance_to_the_next_valence_band_eV": 0.0}, "ground_state": {"method": "r²SCAN+rVV10", "program": "dft", "energy_above_hull_meV_per_atom": 28, "magnetic_order": "none"}, "notes_on_the_results": {"notes": ["Two bands meet at the valence top."]}, "run_times": {"this_property": ["r²SCAN+rVV10 single point with band energies (8 atoms, 75 k-points, bands at 30 k-points): 12 s on 4 vCPUs (AMD EPYC).", "r²SCAN+rVV10 single point with band energies, 5 runs (8 atoms, 75 k-points): from 11 s (bands at 148 k-points) to 26 s (bands at 320 k-points) on 16 vCPUs, summing to 79 s.", "BoltzTraP2, band interpolation and Boltzmann transport (8 atoms, 7 bands, 633 irreducible k-points): 18 s on 4 vCPUs (AMD EPYC).", "Together these used 23 vCPU-minutes."]}}